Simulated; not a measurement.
{"series": "Pt(CH3)2(CO)2* + H* → Pt(CH3)(CO)2* + CH4*, on the clean faces of conductors", "what_changes": "the face", "about": "These values are gathered from the members' own records, and the series may have further members that aren't given here. A pair of members is compared in the methods that have both. The methods disagree on it if two put it in opposite orders, each by more than any stated margin, and it's otherwise too close to tell if one is within that margin. Signs are counted likewise. A percentage is null where the mean size is within the margin. Agreement between methods doesn't show that they're right.", "quantities": [{"quantity": "the reaction's energy, in eV", "methods_and_checks": ["Plane-wave PAW DFT. rev-vdW-DF2 made the structures and vibrations, from starts that learned potentials proposed, and r²SCAN+rVV10, optB88-vdW and RPBE are single points on those structures. optB88-vdW is close kin to rev-vdW-DF2, so their agreement shows little, and RPBE has no dispersion, so it binds large fragments too weakly. A star marks what is adsorbed. Each fragment is alone in its cell on a clean face, where a film that grows is crowded and rough. Energies are electronic, with no zero-point energy unless they say so. Against 9 binding energies of H, O and small molecules on Ru, Rh and Ir, derived from measurements, the mean absolute error was 0.33 eV (29% of the mean size) in rev-vdW-DF2, 0.49 (43%) in r²SCAN+rVV10, 0.33 (29%) in optB88-vdW and 0.29 (25%) in RPBE. In rev-vdW-DF2, all of them were too strong. RPBE's error is mostly that of NH₃ and two alkanes, which it binds too weakly or not at all. In rev-vdW-DF2, 7 differences between them of over 0.2 eV (0.61 on average) were 25% off, and 100% had the right sign. So rev-vdW-DF2 missed our pass mark (0.2 eV and 25%, with differences under 50% off and 85% right in sign). Trends between faces are barely tested. No measured case had a halogen, a precursor or a large ligand, or was on Mo or a compound. In all 26 whole reactions that were checked against tabulated enthalpies (of metal halides, carbonyls and RuO₄), all four methods put the way from the gaseous precursor to the film too far uphill, by a mean 1.6 to 1.9 eV a molecule (47% to 57% of the mean size). Their spread doesn't show this error, and how it's shared among the steps is unknown."], "members": [{"member": "Pt(111)", "note": "Pt(CH3)(CO)2* has a ligand that touches its Pt only by another atom than the usual C, which is 2.75 Å away.", "rev-vdW-DF2": -0.14, "r²SCAN+rVV10": -0.14, "optB88-vdW": -0.16, "RPBE": -0.38}, {"member": "PtSi(011)", "rev-vdW-DF2": -0.35, "r²SCAN+rVV10": -0.22, "optB88-vdW": -0.34, "RPBE": -0.61}], "agreement": {"margin": 0.05, "all methods but RPBE": {"on_each_member's_sign": {"agree": 2, "disagree": 0}, "on_each_pair's_order": {"agree": 1, "disagree": 0}}, "all methods": {"on_each_member's_sign": {"agree": 2, "disagree": 0}, "on_each_pair's_order": {"agree": 1, "disagree": 0}}, "r²SCAN+rVV10 against rev-vdW-DF2": {"on_each_member's_sign": {"agree": 2, "disagree": 0}, "on_each_pair's_order": {"agree": 1, "disagree": 0}, "mean_difference": 0.065, "mean_absolute_difference_as_percent_of_the_mean_size": 26.5, "mean_absolute_difference_in_changes_between_members_as_percent_of_their_mean_size": 61.9}, "optB88-vdW against rev-vdW-DF2": {"on_each_member's_sign": {"agree": 2, "disagree": 0}, "on_each_pair's_order": {"agree": 1, "disagree": 0}, "mean_difference": -0.005, "mean_absolute_difference_as_percent_of_the_mean_size": 6.1, "mean_absolute_difference_in_changes_between_members_as_percent_of_their_mean_size": 14.3}, "RPBE against rev-vdW-DF2": {"on_each_member's_sign": {"agree": 2, "disagree": 0}, "on_each_pair's_order": {"agree": 1, "disagree": 0}, "mean_difference": -0.25, "mean_absolute_difference_as_percent_of_the_mean_size": 102.0, "mean_absolute_difference_in_changes_between_members_as_percent_of_their_mean_size": 9.5}}}, {"quantity": "the barrier, as the rise from the reactants to the highest of them, the top and the products, in eV", "methods_and_checks": ["Plane-wave PAW DFT. rev-vdW-DF2 made the structures and vibrations, from starts that learned potentials proposed, and r²SCAN+rVV10, optB88-vdW and RPBE are single points on those structures. optB88-vdW is close kin to rev-vdW-DF2, so their agreement shows little, and RPBE has no dispersion, so it binds large fragments too weakly. A star marks what is adsorbed. Each fragment is alone in its cell on a clean face, where a film that grows is crowded and rough. Energies are electronic, with no zero-point energy unless they say so. Against 15 barriers of small molecules on Ru, Rh, Ir and NiAl, derived from measurements (three are those of functionals that match molecular beams, one of them RPBE), the mean absolute error was 0.41 eV (46% of the mean size) in rev-vdW-DF2, 0.50 (55%) in r²SCAN+rVV10, 0.35 (39%) in optB88-vdW and 0.16 (18%) in RPBE. On average rev-vdW-DF2 put the 7 from the gas 0.56 eV (77%) too low, the 5 splittings on the surface 0.29 eV (31%) too low and the 3 recombinations 0.28 eV (22%) too high. In rev-vdW-DF2, 29 differences between them of over 0.2 eV (0.87 on average) were 58% off, and 86% had the right sign. So rev-vdW-DF2 missed our pass mark (0.2 eV and 25%, with differences under 50% off and 85% right in sign). RPBE met it. Trends between faces are barely tested. No measured case had a halogen, a precursor or a large ligand, or was on Mo or a silicide. In all 26 whole reactions that were checked against tabulated enthalpies (of metal halides, carbonyls and RuO₄), all four methods put the way from the gaseous precursor to the film too far uphill, by a mean 1.6 to 1.9 eV a molecule (47% to 57% of the mean size). Their spread doesn't show this error, and how it's shared among the steps is unknown."], "members": [{"member": "Pt(111)", "note": "Pt(CH3)(CO)2* has a ligand that touches its Pt only by another atom than the usual C, which is 2.75 Å away.", "rev-vdW-DF2": 0.83, "r²SCAN+rVV10": 0.89, "optB88-vdW": 0.85, "RPBE": 0.86}, {"member": "PtSi(011)", "rev-vdW-DF2": 1.11, "r²SCAN+rVV10": 1.23, "optB88-vdW": 1.22, "RPBE": 1.26}], "agreement": {"margin": 0.05, "all methods but RPBE": {"on_each_member's_sign": {"agree": 2, "disagree": 0}, "on_each_pair's_order": {"agree": 1, "disagree": 0}}, "all methods": {"on_each_member's_sign": {"agree": 2, "disagree": 0}, "on_each_pair's_order": {"agree": 1, "disagree": 0}}, "r²SCAN+rVV10 against rev-vdW-DF2": {"on_each_member's_sign": {"agree": 2, "disagree": 0}, "on_each_pair's_order": {"agree": 1, "disagree": 0}, "mean_difference": 0.09, "mean_absolute_difference_as_percent_of_the_mean_size": 9.3, "mean_absolute_difference_in_changes_between_members_as_percent_of_their_mean_size": 21.4}, "optB88-vdW against rev-vdW-DF2": {"on_each_member's_sign": {"agree": 2, "disagree": 0}, "on_each_pair's_order": {"agree": 1, "disagree": 0}, "mean_difference": 0.065, "mean_absolute_difference_as_percent_of_the_mean_size": 6.7, "mean_absolute_difference_in_changes_between_members_as_percent_of_their_mean_size": 32.1}, "RPBE against rev-vdW-DF2": {"on_each_member's_sign": {"agree": 2, "disagree": 0}, "on_each_pair's_order": {"agree": 1, "disagree": 0}, "mean_difference": 0.09, "mean_absolute_difference_as_percent_of_the_mean_size": 9.3, "mean_absolute_difference_in_changes_between_members_as_percent_of_their_mean_size": 42.9}}}]}